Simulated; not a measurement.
{"formula": "Ca3Mg2Zn", "space_group": "Cmcm", "property": "magnetic ground state among collinear orders", "method": {"name": "r²SCAN", "program": "dft", "known_error": "On metals with no moment on V to Ni or in an f shell in our tests, it told rightly whether a magnet has a net moment or is an antiferromagnet in 4 of 7, gave moments to 7 of 18 that have no magnetic order, and made weak magnets' moments several times too large. Its competing phases and elements may have used any of our builds. Put on one zero, their energies agreed within 0.13 meV per atom in nine of ten, but about one magnetic run in fifty ended in another state."}, "notes": ["The moments are spins alone, and a site's is that within a sphere whose radius is about 0.4 of its atom's shortest bond.", "A label such as Ca1 counts that element's sites, in the structure's order.", "The polarisation is averaged over about 0.1 eV."], "caution": "Some of these results are doubtful; see the notes after them.", "values": {"magnetic_order": "ferromagnetic", "kind_of_order_is_decided_in_this_method": false, "net_moment_μB_per_formula_unit": 0.49, "magnetisation_T": 0.032, "site_moments_μB": {"Ca1": 0.05, "Ca2": 0.05}, "spin_polarisation_at_fermi_level_percent": 11, "list_of_orders": [{"order": "parallel spins", "energy_meV_per_magnetic_atom": 0}, {"order": "no moments", "energy_meV_per_magnetic_atom": 4.3}]}, "structure": {"cell": {"a": 9.632, "b": 11.583, "c": 6.36}, "sites": [["Ca", "4c", 0, 0.0775, 0.25], ["Ca", "8g", 0.1773, 0.7678, 0.25], ["Mg", "8e", 0.3377, 0, 0], ["Zn", "4c", 0, 0.3398, 0.25]], "relaxed_in": "r²SCAN", "starting_structure": "a calculated one from the Alexandria database"}, "ground_state": {"method": "r²SCAN", "program": "dft", "energy_above_hull_meV_per_atom": 95}, "notes_on_the_results": {"notes": ["By their coarse meshes of k-points, the list's energies can be several meV off.", "Another structure of this formula, one from Alexandria in space group P4/mmm, lies 69 meV per atom below the crystal.", "The magnetic order is undecided, since the lowest states are too close to rank with confidence. One of them has no moments, and the values are for another. DFT often gives a metal weak moments that the real one lacks, so this one's may not be real.", "No state is clearly lower than this one, of those found from eight collinear starts. The list's distances and energies, per Ca, are from rougher runs with fewer k-points, on the structure relaxed from parallel spins. With the full k-points, and relaxed only where that promised a gain, the best other state lies 3.4 meV per Ca higher. One rougher run, whose opposed spins are slight within the atomic spheres, ended 1.8 meV per Ca above parallel spins, and isn't counted among the other states."]}}